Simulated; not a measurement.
{"about": "The threshold displacement energy is the least kinetic energy that one atom of a crystal has to be given for a defect to be left behind. It decides which ions and electrons damage the crystal in plasma etching, ion implantation and electron microscopy, and it depends strongly on the direction of the kick.", "case": "Al, bonded to 6 O, in Al2O3 (corundum structure), kicked in one direction (about 3° off [1 0 −1 0], 37° from pointing at a bonded neighbour)", "series": ["Displacing Al, bonded to 6 O, in Al2O3 (corundum structure), as the kick's direction (indexed in hexagonal axes) changes", "Displacing an atom A, bonded to 6 X, in crystals A2X3 of the corundum structure, with the kick's direction fixed (about 3° off [1 0 −1 0], 37° from pointing at a bonded neighbour), as the crystal changes"], "method": "Born–Oppenheimer molecular dynamics in r²SCAN, in VASP (plane waves to 400 eV, the PAW files Al_GW, O_GW_new, the Γ point alone, no spin, and Gaussian smearing of 0.1 eV), in a cell of 190 atoms at the lattice constants of r²SCAN. One atom of the relaxed crystal is given the kick, and our own velocity Verlet integrator moves the atoms on VASP's forces. Friction on the half of the atoms that lie farthest from the kick stands in for the rest of the crystal. A trajectory ends once every atom is back on a site of its own element, though not necessarily its first one, or once the damage has stopped changing. What is left is then relaxed, and counts as damage if an atom is still out of place and the cell lies over 0.5 eV above the perfect one. The kick is raised in strides of 20%, or more while no atom gets far, and the first stride that leaves damage is halved. Where an atom first went over 1.8 bonds and came back, at under two thirds of the threshold, the kicks 9.5% on either side are tried too.", "limits": "The nuclei are classical and start at rest, with no thermal or zero-point motion, which would blur the threshold. The electrons stay in their lowest state without spin, so excited states and doping play no part. The cell as a whole is neutral, though a vacancy and an interstitial in it can take opposite charges. Damage counts as lasting if it's still there at the end, however small the barrier to its healing, so much of it may not survive at room temperature. A stronger kick doesn't always leave more damage, and a narrow window of damage can be missed between the kicks that were tried, or below them.", "tests_of_the_method": "The cell's size, the friction and the rules for ending a trajectory were tested without DFT, on 180 thresholds in eight classical models of Si, diamond, SiC, GaN, CdTe, quartz and MgO, against longer runs in cells of about 4,000 atoms with no friction, and with the damage relaxed in both. Of the thresholds for any damage, 60% were the same and 86% within 20%, but 8% differed by over a factor of 1.5, and those for a vacancy and an interstitial did about as well. In the same models a search in steps of 9.5% found a lower window of damage in a tenth of the cases, a median 30% lower. The PAW files' errors at short range are from two free atoms' energy in r²SCAN, in VASP at 400 eV, less that with all electrons, in PySCF. Of 24 relaxed vacancy–interstitial pairs that were drawn at random (in Al2O3, AlN, GaAs, Ge, MgO, Si3N4, SiC, SiGe, SiO2), and run for 0.5 ps at about 250 K, 24 lasted. ", "lab_check": "In oxides this method missed its check against measurements. It sets r²SCAN's least threshold for a vacancy and an interstitial, over 10 to 16 directions, against one study's least threshold for each atom, as measured by irradiation with electrons: Al in Al2O3, 16.4 against 18 eV (−9%, Radiation Effects 74, 181 (1983)); O in Al2O3, 21.6 against 76 eV (−72%, Radiation Effects 74, 181 (1983)); O in MgO, 19.7 against 49 eV (−60%, J. Chem. Phys. 90, 807 (1989)). Other measurements for O in Al2O3 run from 40 to 90 eV. The median error is 60%, against a pass mark of 25%. Of the 3 pairs whose measured values differ by a factor of 1.5 or more, 3 are in the right order, against a mark of 80%, and the error in their log ratios is 81% of those ratios' size, against a mark of 50%. That is 3 of the 6 atoms that were planned, and the rest were left out for their cost and their little use in chips. Our damage may be among any element and has to last only a picosecond or less, whereas a measurement is put down to one element, and sees only defects that last far longer. The cause of the miss isn't known. These lowest pairs were each run for 0.5 ps at about 280 K and at 890 K. That of O in Al2O3 healed in one of its two runs, but the next lowest, at 23.7 eV, lasted, as did the other two.", "crystal_in_r²SCAN": {"name": "Al2O3 (corundum structure)", "axes_in_which_directions_are_indexed_Å": {"a": [4.753, 0.0, 0.0], "b": [-2.376, 4.116, 0.0], "c": [0.0, 0.0, 12.973]}, "volume_per_atom_Å³": 8.46, "masses_Da": {"Al": 26.98, "O": 16.0}, "shortest_distance_between_the_supercell's_images_Å": 12.7, "the_struck_atom's_bonds_Å": {"O": [1.85, 1.85, 1.85, 1.97, 1.97, 1.97]}, "the_struck_atom's_Bader_charge": 2.52, "mean_Bader_charges": {"Al": 2.52, "O": -1.68}}, "direction": {"name": "about 3° off [1 0 −1 0], 37° from pointing at a bonded neighbour", "unit_vector": [0.887, 0.462, -0.029], "atoms_near_its_line": [{"element": "O", "ahead_Å": 1.25, "aside_Å": 1.52}, {"element": "O", "ahead_Å": 1.47, "aside_Å": 1.13}, {"element": "Al", "ahead_Å": 2.73, "aside_Å": 0.57}, {"element": "O", "ahead_Å": 2.83, "aside_Å": 1.54}, {"element": "O", "ahead_Å": 3.99, "aside_Å": 1.16}, {"element": "O", "ahead_Å": 4.11, "aside_Å": 1.62}]}, "threshold_displacement_energy_in_r²SCAN": {"for_any_lasting_damage": {"eV": 84.8, "between_eV": [81.0, 88.7]}, "for_a_vacancy_and_an_interstitial": {"eV": 84.8, "between_eV": [81.0, 88.7]}, "about": "Each is the middle of the two kicks that it lies between. The second needs an empty site: one that is left over when as many sites as possible are each given an atom of their own, within 0.8 of their shortest bond, or 0.65 for an atom of another element that has a nearer site. The second is usually sought up to three times the first, or 153 eV. The first also counts switched bonds and swapped atoms, if they cost over 0.5 eV. Either counts damage among any of the crystal's elements, and not only the struck one."}, "kicks_tried_in_r²SCAN": [{"kick_eV": 11.9, "outcome": "no damage: the crystal healed", "farthest_move_of_the_struck_atom_Å": 0.99, "most_kinetic_energy_of_another_atom_eV": 1.8, "fs": 75, "steps": 27, "drift_in_energy_as_percent_of_the_kick": 1.0}, {"kick_eV": 17.2, "outcome": "no damage: the crystal healed", "farthest_move_of_the_struck_atom_Å": 1.27, "most_kinetic_energy_of_another_atom_eV": 3.2, "fs": 162, "steps": 57, "drift_in_energy_as_percent_of_the_kick": 1.3}, {"kick_eV": 20.6, "outcome": "no damage: the crystal healed", "farthest_move_of_the_struck_atom_Å": 1.37, "most_kinetic_energy_of_another_atom_eV": 4.3, "fs": 156, "steps": 60, "drift_in_energy_as_percent_of_the_kick": 0.7}, {"kick_eV": 24.8, "outcome": "no damage: the crystal healed", "farthest_move_of_the_struck_atom_Å": 1.49, "most_kinetic_energy_of_another_atom_eV": 5.7, "fs": 133, "steps": 55, "drift_in_energy_as_percent_of_the_kick": 0.8}, {"kick_eV": 29.7, "outcome": "no damage: the crystal healed", "farthest_move_of_the_struck_atom_Å": 1.61, "most_kinetic_energy_of_another_atom_eV": 7.6, "fs": 129, "steps": 58, "drift_in_energy_as_percent_of_the_kick": 0.4}, {"kick_eV": 35.7, "outcome": "no damage: the crystal healed", "farthest_move_of_the_struck_atom_Å": 1.75, "most_kinetic_energy_of_another_atom_eV": 10.2, "fs": 127, "steps": 69, "drift_in_energy_as_percent_of_the_kick": 0.5}, {"kick_eV": 42.8, "outcome": "no damage: the crystal healed", "farthest_move_of_the_struck_atom_Å": 1.88, "most_kinetic_energy_of_another_atom_eV": 13.5, "fs": 127, "steps": 75, "drift_in_energy_as_percent_of_the_kick": 0.2}, {"kick_eV": 51.4, "outcome": "no damage: the crystal healed", "farthest_move_of_the_struck_atom_Å": 2.03, "most_kinetic_energy_of_another_atom_eV": 17.9, "fs": 138, "steps": 83, "drift_in_energy_as_percent_of_the_kick": 0.1}, {"kick_eV": 61.6, "outcome": "no damage: the crystal healed", "farthest_move_of_the_struck_atom_Å": 2.18, "most_kinetic_energy_of_another_atom_eV": 23.4, "fs": 165, "steps": 96, "drift_in_energy_as_percent_of_the_kick": 0.0}, {"kick_eV": 74.0, "outcome": "no damage: the crystal healed", "farthest_move_of_the_struck_atom_Å": 2.37, "most_kinetic_energy_of_another_atom_eV": 30.1, "fs": 171, "steps": 106, "drift_in_energy_as_percent_of_the_kick": 0.1}, {"kick_eV": 81.0, "outcome": "no damage: the crystal healed", "farthest_move_of_the_struck_atom_Å": 2.51, "most_kinetic_energy_of_another_atom_eV": 33.8, "fs": 203, "steps": 122, "drift_in_energy_as_percent_of_the_kick": 0.1}, {"kick_eV": 88.7, "outcome": "damage (empty sites: 1 Al; atoms between sites or sharing one: 1 Al)", "farthest_move_of_the_struck_atom_Å": 3.03, "most_kinetic_energy_of_another_atom_eV": 37.7, "stored_energy_eV": 7.78, "fs": 309, "steps": 148, "drift_in_energy_as_percent_of_the_kick": -0.3}], "course_of_the_weakest_damaging_kick_in_r²SCAN": {"kick_eV": 88.7, "columns": ["fs", "the struck atom's distance from its site, Å", "its kinetic energy, eV", "the cell's potential energy, eV"], "rows": [[3.13, 0.78, 79.11, 9.3], [4.98, 1.2, 64.99, 20.65], [7.53, 1.7, 45.23, 32.53], [10.54, 2.14, 22.84, 40.55], [16.41, 2.56, 1.78, 27.52], [24.19, 2.67, 0.14, 47.58], [36.94, 2.75, 0.56, 47.03], [55.06, 2.99, 1.31, 58.09], [80.71, 2.81, 0.74, 44.65], [120.88, 2.63, 0.57, 38.99], [183.01, 2.5, 0.37, 34.5], [272.68, 2.6, 0.11, 26.66]], "highest_potential_energy": {"eV": 58.09, "as_percent_of_the_kick": 65, "fs": 55.1, "the_struck_atom's_distance_from_its_site_Å": 2.99}, "most_kinetic_energy_of_another_atom": {"element": "Al", "eV": 37.7, "fs": 17.1}, "closest_approaches_Å": {"Al–Al": 1.17, "Al–O": 1.19, "O–O": 1.68}, "error_of_the_PAW_files_for_two_free_atoms_that_close_as_percent_of_the_kick": {"Al–Al": -2.1, "Al–O": 0.0}}, "what_it_leaves_in_r²SCAN": {"kick_eV": 88.7, "the_struck_atom_ends": "on another site of its own element, 2.6 Å from its start", "empty_sites": [{"element": "Al", "from_the_struck_atom's_site_Å": 0.0}], "atoms_out_of_place": 1, "those_atoms": [{"atom": "another Al (number 143)", "moved_Å": 2.75, "nearest_site": "Al", "from_that_site_Å": 1.92, "from_the_nearest_empty_site_or_its_periodic_image_Å": 7.64, "neighbours_Å": [["O", 1.85], ["O", 1.85], ["O", 1.85], ["O", 1.85], ["O", 1.85], ["O", 1.85], ["Al", 2.3], ["Al", 2.31]]}], "atoms_that_took_a_like_atom's_site": 2, "stored_energy_eV": 7.78, "stored_as_percent_of_the_kick": 9}, "energies_by_method": {"about": "Single points in VASP, without spin, on the r²SCAN structures from the kick of 88.7 eV, each less the perfect cell's energy in the same method. They show how far the methods agree on the energies behind the threshold, and aren't thresholds themselves.", "potential_energy_of_its_highest_frame": {"r²SCAN": {"eV": 58.09}, "PBEsol": {"eV": 55.49, "percent_over_r²SCAN": -4.5}, "RPBE": {"eV": 57.28, "percent_over_r²SCAN": -1.4}, "HSE06": {"eV": 57.53, "percent_over_r²SCAN": -1.0}, "with_other_settings": {"r²SCAN on four k-points": {"eV": 58.12, "percent_over_r²SCAN": 0.0}}, "the_methods_agree_on_its_sign": true}, "energy_stored_in_the_relaxed_damage": {"r²SCAN": {"eV": 7.78}, "PBEsol": {"eV": 7.68, "percent_over_r²SCAN": -1.3}, "RPBE": {"eV": 7.86, "percent_over_r²SCAN": 1.1}, "HSE06": {"eV": 7.54, "percent_over_r²SCAN": -3.1}, "with_other_settings": {"r²SCAN on four k-points": {"eV": 7.78, "percent_over_r²SCAN": 0.1}}, "the_methods_agree_on_its_sign": true}, "spin": "In r²SCAN, a start from parallel moments on the atoms around the damage finds no lower state with spin."}, "projectiles_from_r²SCAN's_threshold_for_any_damage": {"about": "The least energy with which each could hand a free atom of this element 84.8 eV, in one head-on collision. These aren't a real ion's thresholds: it loses energy on its way in and pushes on several atoms at once, but in a compound can hand on more by way of another element's atom.", "ions_eV": {"H": 611.0, "He": 188.0, "B": 104.0, "F": 87.4, "Ar": 88.1, "As": 109.0, "Xe": 150.0}, "electron_keV": 641.0}, "structures": {"about": "Lengths are in Å, positions are Cartesian, and atoms are counted from 0.", "primitive_cell": {"symbols": ["Al", "Al", "Al", "Al", "O", "O", "O", "O", "O", "O"], "cell": [[2.3763, 1.3719, 4.3244], [-2.3763, 1.3719, 4.3244], [0.0, -2.7439, 4.3244]], "positions": [[0.0, 0.0, 8.4078], [0.0, 0.0, 4.5653], [0.0, 0.0, 11.0518], [0.0, 0.0, 1.9213], [-0.9205, -1.3719, 5.4054], [0.9205, 1.3719, 7.5676], [1.6484, -0.1112, 5.4054], [-1.6484, 0.1112, 7.5676], [-0.7279, 1.4831, 5.4054], [0.7279, -1.4831, 7.5676]]}, "struck_atom_of_the_primitive_cell": 0, "supercell_in_primitive_vectors": [[2, -3, 0], [-3, 0, 2], [0, 2, -3]], "struck_atom_of_the_supercell": {"number": 0, "starts_at": [-4.752, -2.744, -0.24]}, "supercell_after_the_kick_of_88.7_eV": {"symbols": ["Al", "Al", "Al", "Al", "O", "O", "O", "O", "O", "O", "Al", "Al", "Al", "Al", "O", "O", "O", "O", "O", "O", "Al", "Al", "Al", "Al", "O", "O", "O", "O", "O", "O", "Al", "Al", "Al", "Al", "O", "O", "O", "O", "O", "O", "Al", "Al", "Al", "Al", "O", "O", "O", "O", "O", "O", "Al", "Al", "Al", "Al", "O", "O", "O", "O", "O", "O", "Al", "Al", "Al", "Al", "O", "O", "O", "O", "O", "O", "Al", "Al", "Al", "Al", "O", "O", "O", "O", "O", "O", "Al", "Al", "Al", "Al", "O", "O", "O", "O", "O", "O", "Al", "Al", "Al", "Al", "O", "O", "O", "O", "O", "O", "Al", "Al", "Al", "Al", "O", "O", "O", "O", "O", "O", "Al", "Al", "Al", "Al", "O", "O", "O", "O", "O", "O", "Al", "Al", "Al", "Al", "O", "O", "O", "O", "O", "O", "Al", "Al", "Al", "Al", "O", "O", "O", "O", "O", "O", "Al", "Al", "Al", "Al", "O", "O", "O", "O", "O", "O", "Al", "Al", "Al", "Al", "O", "O", "O", "O", "O", "O", "Al", "Al", "Al", "Al", "O", "O", "O", "O", "O", "O", "Al", "Al", "Al", "Al", "O", "O", "O", "O", "O", "O", "Al", "Al", "Al", "Al", "O", "O", "O", "O", "O", "O"], "cell": [[11.8813, -1.3719, -4.3244], [-7.1288, -9.6036, -4.3244], [-4.7525, 10.9755, -4.3244]], "positions": [[-2.58, -1.48, 0.2], [-4.75, -2.74, -4.04], [-4.75, -2.76, 2.19], [-4.74, -2.75, -6.71], [-5.69, -4.13, -3.26], [-3.75, -1.27, -1.14], [-3.1, -2.86, -3.26], [-6.54, -2.62, -1.14], [-5.5, -1.25, -3.27], [-3.99, -4.37, -1.13], [-4.76, -5.46, 4.06], [-4.76, -5.3, 0.22], [-4.75, -5.48, 6.72], [-4.72, -5.47, -2.38], [-5.68, -6.85, 1.06], [-3.82, -4.12, 3.26], [-3.1, -5.62, 1.09], [-6.43, -5.41, 3.3], [-5.54, -4.08, 1.2], [-4.02, -6.96, 3.24], [-7.1, 1.35, -0.24], [-7.08, 1.37, -4.04], [-7.1, 1.38, 2.37], [-7.06, 1.42, -6.74], [-8.03, 0.03, -3.18], [-6.21, 2.74, -1.09], [-5.47, 1.27, -3.25], [-8.77, 1.51, -1.05], [-7.88, 2.82, -3.25], [-6.39, -0.1, -1.09], [2.38, -6.86, -0.24], [2.37, -6.86, -4.08], [2.38, -6.89, 2.41], [2.39, -6.87, -6.72], [1.45, -8.23, -3.24], [3.28, -5.49, -1.06], [4.0, -6.98, -3.23], [0.73, -6.75, -1.08], [1.63, -5.38, -3.24], [3.1, -8.34, -1.08], [-0.08, -2.73, -0.27], [-0.03, -2.75, -4.08], [-0.08, -2.8, 2.41], [-0.03, -2.76, -6.7], [-0.93, -4.12, -3.24], [0.9, -1.41, -1.16], [1.63, -2.87, -3.27], [-1.67, -2.65, -1.08], [-0.74, -1.25, -3.25], [0.74, -4.2, -1.06], [-0.01, -5.5, 4.09], [-0.01, -5.5, 0.23], [0.0, -5.49, 6.73], [-0.02, -5.48, -2.4], [-0.92, -6.88, 1.07], [0.94, -4.11, 3.23], [1.63, -5.61, 1.07], [-1.63, -5.39, 3.24], [-0.69, -4.01, 1.1], [0.74, -6.96, 3.24], [-2.38, 1.32, -0.26], [-2.38, 1.38, -4.09], [-2.4, 1.38, 2.4], [-2.39, 1.38, -6.72], [-3.28, 0.02, -3.29], [-1.45, 2.73, -1.08], [-0.72, 1.28, -3.26], [-4.02, 1.5, -1.08], [-3.1, 2.86, -3.24], [-1.58, -0.09, -1.09], [-2.41, -1.39, 4.08], [-0.11, 0.01, 1.88], [-2.39, -1.37, 6.73], [-2.41, -1.34, -2.39], [-3.2, -2.77, 1.21], [-1.44, -0.03, 3.24], [-0.7, -1.52, 1.09], [-4.04, -1.25, 3.27], [-3.09, 0.11, 1.09], [-1.62, -2.87, 3.31], [-4.75, 2.75, 4.08], [-4.74, 2.74, 0.24], [-4.74, 2.76, 6.73], [-4.75, 2.73, -2.39], [-5.66, 1.39, 1.1], [-3.84, 4.11, 3.25], [-3.1, 2.63, 1.09], [-6.4, 2.86, 3.25], [-5.48, 4.22, 1.08], [-4.02, 1.27, 3.25], [4.81, -2.8, -0.31], [4.93, -2.87, -4.11], [4.83, -2.78, 2.41], [4.76, -2.78, -6.68], [3.82, -4.13, -3.24], [5.63, -1.33, -1.0], [6.37, -2.78, -3.11], [3.15, -2.65, -1.16], [4.06, -1.27, -3.28], [5.48, -4.26, -1.06], [2.4, 1.42, -0.28], [2.39, 1.4, -4.09], [2.34, 1.44, 2.41], [2.36, 1.42, -6.72], [1.46, 0.01, -3.28], [3.3, 2.75, -1.1], [4.03, 1.27, -3.25], [0.75, 1.46, -1.07], [1.65, 2.85, -3.23], [3.09, -0.07, -1.16], [2.37, -1.38, 4.46], [2.38, -1.38, -0.15], [2.37, -1.35, 6.92], [2.41, -1.38, -2.62], [1.59, -2.68, 1.09], [3.16, -0.09, 3.22], [3.89, -1.41, 1.1], [0.86, -1.34, 3.23], [1.64, -0.04, 1.09], [3.1, -2.71, 3.22], [0.0, 5.49, -0.21], [0.01, 5.48, -4.09], [0.03, 5.5, 2.45], [0.0, 5.48, -6.72], [-0.93, 4.13, -3.22], [0.92, 6.85, -1.08], [1.65, 5.38, -3.23], [-1.65, 5.62, -1.09], [-0.73, 7.0, -3.23], [0.73, 4.0, -1.08], [0.01, 2.76, 4.1], [-0.01, 2.75, 0.23], [0.0, 2.76, 6.73], [0.01, 2.75, -2.41], [-0.92, 1.39, 1.08], [0.91, 4.09, 3.23], [1.64, 2.59, 1.07], [-1.64, 2.84, 3.25], [-0.74, 4.23, 1.07], [0.71, 1.22, 3.23], [-0.02, 0.02, 8.4], [-0.04, 0.04, 4.59], [-0.01, 0.0, 11.02], [2.37, -1.38, 2.16], [-0.89, -1.37, 5.4], [0.91, 1.38, 7.56], [1.6, -0.1, 5.47], [-1.65, 0.12, 7.55], [-0.74, 1.49, 5.41], [0.7, -1.48, 7.59], [-2.36, 6.86, 4.07], [-2.41, 6.81, 0.27], [-2.38, 6.83, 6.69], [-2.37, 6.77, -2.42], [-3.31, 5.47, 1.08], [-1.51, 8.25, 3.26], [-0.77, 6.78, 1.01], [-4.03, 6.96, 3.25], [-3.12, 8.3, 1.13], [-1.67, 5.36, 3.23], [7.15, -1.37, 4.1], [7.14, -1.38, 0.23], [7.14, -1.41, 6.76], [7.14, -1.38, -2.39], [6.18, -2.72, 1.09], [8.03, 0.01, 3.23], [8.78, -1.48, 1.08], [5.45, -1.24, 3.23], [6.41, 0.11, 1.08], [7.84, -2.85, 3.23], [4.74, 5.48, -0.23], [4.74, 5.49, -4.08], [4.69, 5.5, 2.43], [4.73, 5.46, -6.71], [3.84, 4.11, -3.24], [5.66, 6.86, -1.09], [6.4, 5.37, -3.24], [3.1, 5.6, -1.09], [4.03, 6.98, -3.23], [5.49, 4.01, -1.09], [4.71, 2.77, 4.08], [4.76, 2.75, 0.22], [4.76, 2.74, 6.72], [4.76, 2.75, -2.41], [3.81, 1.34, 1.07], [5.69, 4.11, 3.24], [6.39, 2.62, 1.09], [3.11, 2.79, 3.24], [4.02, 4.2, 1.03], [5.44, 1.25, 3.24]]}}, "run_times": ["r²SCAN relaxation of the crystal's own cell in VASP (10 atoms): 78 s on 16 vCPUs (AMD EPYC).", "r²SCAN relaxation in VASP (190 atoms): 475 s on 32 vCPUs (AMD EPYC).", "a leg of a r²SCAN trajectory in VASP, 23 runs (190 atoms): 1,254 to 3,732 s each on 32 vCPUs (AMD EPYC, Intel Xeon).", "r²SCAN relaxation after a trajectory, in VASP (190 atoms): 804 s on 32 vCPUs (AMD EPYC).", "single points in VASP (r²SCAN, PBEsol, RPBE), 3 runs (190 atoms): 118 to 233 s each on 32 vCPUs (AMD EPYC, Intel Xeon).", "single point in VASP (r²SCAN), 4 runs (190 atoms): 165 to 545 s each on 32 vCPUs (AMD EPYC, Intel Xeon).", "single points in VASP (r²SCAN, HSE06), 3 runs (190 atoms): 746 to 968 s each on 32 vCPUs (AMD EPYC, Intel Xeon).", "r²SCAN single point in VASP, with Bader's charges by critic2 (190 atoms): 174 s on 32 vCPUs (AMD EPYC)."]}